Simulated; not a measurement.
{"formula": "MnCoSi", "space_group": "P-62m", "property": "plasma frequency and Fermi velocity", "method": {"name": "r²SCAN", "program": "The DFT code and BoltzTraP2 26.3.1", "known_error": "In our tests on 28 metals, its plasma frequencies missed the measured ones by 13% in the median and were mostly too high, most of all in the magnets Fe and FeSn, at 1.7 and 2.6 times the measured."}, "notes": ["BoltzTraP2 interpolated the bands from 176 irreducible k-points. The sums over the Fermi surface are at 300 K, without spin–orbit coupling. The plasma frequency is Drude's, unscreened. All electrons are taken to have one mean free path λ, which isn't calculated. Correlations that make electrons heavier are left out.", "These are the figures of the magnetic order that is given, and can change much with that order.", "The remaining notes are on the crystal's structure and ground state.", "r²SCAN puts the magnetic metals Cr, Fe and Co too low in energy beside many of their compounds, so one that has been made can seem unstable, most of all where that element is among its competing phases.", "r²SCAN can give a metal moments that are too large, or that the real one lacks, and can choose the wrong order.", "r²SCAN's large moments on Mn made several metals' volumes over 5% too large in our tests."], "values": {"plasma_frequency_eV": 3.34, "rms_fermi_velocity_1e5_m_per_s": 3.0, "resistivity_times_mean_free_path_1e-16_ohm_m2": 18.7, "lowest_plasma_frequency_eV": 3.26, "highest_plasma_frequency_eV": 3.49, "resistivity_times_mean_free_path_along_best_axis_1e-16_ohm_m2": 11.5, "resistivity_times_mean_free_path_along_worst_axis_1e-16_ohm_m2": 27.3, "spin_polarisation_of_current_percent": 51}, "structure": {"cell": {"a": 6.189, "c": 3.255}, "sites": [["Mn", "3f", 0.4039, 0, 0], ["Co", "3g", 0.7458, 0, 0.5], ["Si", "1a", 0, 0, 0], ["Si", "2d", "1/3", "2/3", 0.5]], "relaxed_in": "r²SCAN", "starting_structure": "a calculated one from the Open Quantum Materials Database"}, "ground_state": {"method": "r²SCAN", "program": "dft", "energy_above_hull_meV_per_atom": 24, "magnetic_order": "ferromagnetic"}, "notes_on_the_results": {"notes": ["The plasma frequency is 3.26 eV in the ab plane and 3.49 along c, with a root mean square of 3.34.", "The resistivity times λ is 27.3 × 10⁻¹⁶ Ω m² in the ab plane and 11.5 along c, with a harmonic mean of 18.7.", "The mean plasma frequency is 2.90 eV for the majority spin and 1.65 eV for the minority spin, which add in squares. In these sums the two spins have 0.08 and 0.49 states per eV and atom, with root-mean-square velocities of 7.02 and 1.60 × 10⁵ m/s. With one relaxation time, the current's spin polarisation is 51%, in favour of the majority spin.", "The remaining notes are on the crystal's structure and ground state.", "The crystal lies 24 meV per atom above another structure of this formula, a measured one (COD 1009071) in space group Pnma."]}, "run_times": {"this_property": ["r²SCAN single point with band energies, 3 runs (9 atoms, 960 k-points, spin-polarised): from 36 s (bands at 80 k-points) to 48 s (bands at 320 k-points) on 16 vCPUs (AMD EPYC), summing to 2.1 min.", "BoltzTraP2, band interpolation and Boltzmann transport, 2 runs (9 atoms, 12 bands): 13 s (80 irreducible k-points) and 13 s (176 irreducible k-points) on 4 vCPUs (AMD EPYC).", "Together these used 35 vCPU-minutes."]}}